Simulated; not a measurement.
{"material": "amorphous Hf₂Nd₂O₇ on Si", "family": "amorphous insulators on silicon, germanium and other cubic channels", "design": {"channel": "Si", "host": "Hf", "guest": "Nd", "share": 0.5, "nitrogen": 0}, "what": "one cell of amorphous Hf₂Nd₂O₇", "formula": "Hf18Nd18O63", "method": "Quenched from the melt with the learned potential PET-MAD, which also gave the vibrations, and relaxed with its cell in r²SCAN (our DFT code). The gap with vibrations is from one snapshot, so its difference from the gap at rest is noisy. A gap is at Γ. It passes over one filled level for every 20 anions, and up to as many empty ones that are spread over fewer than ten atoms. The optical permittivity is from r²SCAN in VASP.", "check_against_measurements": {"summary": "This method failed its check, against internal photoemission from one group on 12 channels and photoemission from seven groups on silicon. Between channels, a change in the insulator's conduction edge over the channel's valence edge was 0.68 eV off (root mean square), where 0.5 was allowed and predicting no change gives 0.70. A change of insulator was 0.69 eV off for electrons, against 0.64, and 0.87 for holes, against 0.92. Without silica, both were about twice as far off as predicting no change. Against internal photoemission, the conduction edges of insulators other than silica lay 0.5 eV too low on silicon, on average, and 0.5 eV too high on germanium. Barriers for holes were 0.7 eV too high on average, and Al₂O₃'s and HfO₂'s on silicon 0.9 to 2.3 eV too high. Nine of the alloy channels weren't compared, SiGe among them. The channel's gap, which the barrier for electrons subtracts, is unchecked, as are the density, the permittivity and the bonds.", "properties": {}}, "known_limit": "Where our DFT code holds a lanthanide's 4f shell in the core, it uses pslibrary's PAW files with an added f projector. That projector was set by agreement with VASP, so a repeat in VASP isn't wholly independent.", "caveats": ["The learned potential treated Nd as La. DFT has Nd with its 4f shell in the core, so the edges leave out any 4f levels.", "By our own rule, a cell is partly crystallised if its cations' strongest Bragg peak is over half a perfect crystal's. Glassy ones have 0.15 to 0.4 of it, and some lie between.", "The hybrid's gaps of these glasses can miss those of real films by about 2 eV either way. Silica's is 9.9 eV against a measured 8.9 (Afanas'ev and Stesmans, 2000)."], "quench_ps": 13.8, "partly_crystallised": false, "density_g_cm3": 7.812, "optical_permittivity_zz": 4.075, "gap_ev": {"r2scan": 4.112, "hse06": 5.118, "dielectric_dependent_pbe0": 5.819, "dielectric_dependent_pbe0_with_vibrations": 5.332}, "cations": {"Hf": {"anions_around": 6.056, "median_bond_angstrom": 2.089}, "Nd": {"anions_around": 7.0, "median_bond_angstrom": 2.434}}, "largest_force_left_ev_angstrom": 0.048, "structure_from_learned_potential": {"lattice_angstrom": [[11.446, 0.0, 0.0], [0.0, 11.446, 0.0], [0.0, 0.0, 11.446]], "sites_fractional": [["O", 0.4502, 0.1301, 0.1693], ["Hf", 0.1789, 0.4374, 0.4029], ["Hf", 0.8809, 0.944, 0.3495], ["Hf", 0.9235, 0.696, 0.0144], ["O", 0.7102, 0.3667, 0.208], ["O", 0.2478, 0.5129, 0.5406], ["O", 0.3964, 0.9139, 0.836], ["Hf", 0.7369, 0.122, 0.5736], ["Hf", 0.0991, 0.6426, 0.7979], ["Nd", 0.4592, 0.0411, 0.9913], ["O", 0.5272, 0.7864, 0.5364], ["O", 0.1949, 0.1794, 0.1725], ["Hf", 0.71, 0.5113, 0.1079], ["Nd", 0.3537, 0.676, 0.4733], ["O", 0.7589, 0.6785, 0.6367], ["O", 0.0477, 0.9842, 0.281], ["O", 0.5927, 0.4711, 0.9904], ["O", 0.4562, 0.8385, 0.066], ["Nd", 0.4583, 0.4756, 0.2225], ["O", 0.9154, 0.6796, 0.8353], ["Nd", 0.4015, 0.4457, 0.8799], ["Hf", 0.9385, 0.4181, 0.9192], ["O", 0.632, 0.606, 0.23], ["O", 0.2309, 0.3225, 0.8427], ["O", 0.7909, 0.4595, 0.8142], ["Nd", 0.9897, 0.1623, 0.767], ["O", 0.8696, 0.5872, 0.4159], ["Nd", 0.3393, 0.1628, 0.7342], ["O", 0.1926, 0.7561, 0.3203], ["Hf", 0.3375, 0.1642, 0.2974], ["O", 0.8697, 0.2575, 0.9074], ["O", 0.4476, 0.7932, 0.3071], ["Nd", 0.6696, 0.6491, 0.448], ["O", 0.3124, 0.3874, 0.0623], ["O", 0.8046, 0.0904, 0.7378], ["O", 0.7416, 0.8454, 0.8153], ["O", 0.053, 0.5134, 0.311], ["Hf", 0.0655, 0.2085, 0.4914], ["O", 0.6071, 0.0543, 0.8567], ["O", 0.058, 0.5762, 0.9586], ["O", 0.0569, 0.3951, 0.5306], ["O", 0.0043, 0.8287, 0.4404], ["Nd", 0.9049, 0.8356, 0.6614], ["O", 0.7132, 0.4507, 0.5125], ["O", 0.2467, 0.5504, 0.7776], ["O", 0.7001, 0.2161, 0.4237], ["Hf", 0.1697, 0.9175, 0.4128], ["O", 0.419, 0.1057, 0.4405], ["O", 0.6559, 0.9995, 0.0828], ["Hf", 0.4838, 0.9398, 0.4415], ["O", 0.0338, 0.6716, 0.6392], ["O", 0.4527, 0.3061, 0.3166], ["Nd", 0.667, 0.2574, 0.8417], ["O", 0.0215, 0.0889, 0.0177], ["O", 0.7466, 0.6899, 0.033], ["O", 0.8765, 0.5034, 0.061], ["O", 0.8308, 0.791, 0.2906], ["O", 0.3711, 0.3507, 0.667], ["O", 0.4569, 0.2437, 0.8837], ["Hf", 0.2081, 0.2525, 0.0052], ["O", 0.6223, 0.9598, 0.3314], ["O", 0.5867, 0.0145, 0.5744], ["O", 0.0183, 0.9666, 0.7902], ["O", 0.2248, 0.0979, 0.9044], ["O", 0.3048, 0.6688, 0.0811], ["Nd", 0.6916, 0.6408, 0.8328], ["Nd", 0.6435, 0.1478, 0.2377], ["Nd", 0.5296, 0.3455, 0.5085], ["Nd", 0.8379, 0.3714, 0.3697], ["O", 0.2888, 0.9773, 0.2907], ["Hf", 0.3106, 0.8178, 0.1941], ["Nd", 0.7968, 0.9938, 0.9372], ["O", 0.0149, 0.6876, 0.1637], ["Hf", 0.1935, 0.4059, 0.6776], ["O", 0.1002, 0.0423, 0.5124], ["Hf", 0.3536, 0.7704, 0.9302], ["O", 0.9604, 0.8644, 0.0017], ["Hf", 0.1115, 0.9487, 0.9432], ["O", 0.9045, 0.2152, 0.5649], ["O", 0.0328, 0.4432, 0.7665], ["Hf", 0.0203, 0.1264, 0.1901], ["O", 0.4986, 0.5383, 0.4287], ["O", 0.2206, 0.2676, 0.4029], ["O", 0.8228, 0.9733, 0.509], ["O", 0.4752, 0.6736, 0.8502], ["O", 0.1559, 0.2277, 0.651], ["O", 0.8484, 0.074, 0.2296], ["Nd", 0.1539, 0.5294, 0.1264], ["O", 0.3119, 0.8793, 0.5079], ["O", 0.1802, 0.7835, 0.8635], ["O", 0.9966, 0.2418, 0.3257], ["Nd", 0.5653, 0.887, 0.7251], ["Nd", 0.8868, 0.5126, 0.6263], ["Hf", 0.986, 0.6853, 0.3335], ["O", 0.6305, 0.2444, 0.6553], ["O", 0.2416, 0.9009, 0.0528], ["O", 0.2883, 0.5265, 0.2997], ["O", 0.0646, 0.3419, 0.0301], ["Nd", 0.6274, 0.8176, 0.1791]]}, "structure_after_r2scan": {"lattice_angstrom": [[11.082, -0.309, 0.059], [-0.309, 11.26, -0.215], [0.059, -0.215, 11.626]], "sites_fractional": [["O", 0.4573, 0.0826, 0.1814], ["Hf", 0.1556, 0.4223, 0.3915], ["Hf", 0.8537, 0.9459, 0.3634], ["Hf", 0.9287, 0.7046, 0.0156], ["O", 0.7203, 0.367, 0.2054], ["O", 0.2351, 0.5112, 0.5292], ["O", 0.4004, 0.9001, 0.8378], ["Hf", 0.7292, 0.121, 0.5735], ["Hf", 0.0988, 0.6471, 0.7946], ["Nd", 0.4577, 0.0391, 0.9874], ["O", 0.5283, 0.7755, 0.5266], ["O", 0.2136, 0.1921, 0.1728], ["Hf", 0.7085, 0.5123, 0.1101], ["Nd", 0.3474, 0.6683, 0.4504], ["O", 0.7509, 0.6724, 0.6414], ["O", 0.0426, 0.0384, 0.3507], ["O", 0.5909, 0.4652, 0.9929], ["O", 0.4543, 0.8381, 0.0623], ["Nd", 0.452, 0.4639, 0.2215], ["O", 0.9157, 0.6856, 0.8377], ["Nd", 0.404, 0.4459, 0.8851], ["Hf", 0.942, 0.4199, 0.9108], ["O", 0.6211, 0.6079, 0.229], ["O", 0.2252, 0.3201, 0.8406], ["O", 0.7888, 0.4518, 0.8068], ["Nd", 0.9934, 0.1627, 0.7491], ["O", 0.8692, 0.5884, 0.4222], ["Nd", 0.3429, 0.1719, 0.7307], ["O", 0.1825, 0.7521, 0.3288], ["Hf", 0.344, 0.1527, 0.2947], ["O", 0.8766, 0.2508, 0.8991], ["O", 0.4457, 0.806, 0.2986], ["Nd", 0.6672, 0.6385, 0.4505], ["O", 0.3126, 0.3956, 0.0589], ["O", 0.7942, 0.1038, 0.7337], ["O", 0.7401, 0.844, 0.8126], ["O", 0.0366, 0.5106, 0.3001], ["Hf", 0.0739, 0.1847, 0.4852], ["O", 0.6084, 0.0513, 0.8574], ["O", 0.0628, 0.5832, 0.9539], ["O", 0.0294, 0.3881, 0.5154], ["O", 0.9915, 0.8344, 0.4443], ["Nd", 0.9012, 0.8332, 0.6638], ["O", 0.7105, 0.4447, 0.5114], ["O", 0.258, 0.5654, 0.7821], ["O", 0.7066, 0.211, 0.4232], ["Hf", 0.1648, 0.9163, 0.4336], ["O", 0.4316, 0.1033, 0.4369], ["O", 0.6661, 0.0021, 0.0805], ["Hf", 0.4908, 0.9343, 0.4439], ["O", 0.0337, 0.6782, 0.6394], ["O", 0.4756, 0.2899, 0.298], ["Nd", 0.6688, 0.255, 0.8302], ["O", 0.0469, 0.1082, 0.0303], ["O", 0.7457, 0.6942, 0.0373], ["O", 0.8734, 0.5091, 0.0466], ["O", 0.8261, 0.7865, 0.2892], ["O", 0.3831, 0.3664, 0.6716], ["O", 0.4599, 0.2434, 0.8836], ["Hf", 0.1986, 0.2495, 0.002], ["O", 0.6544, 0.956, 0.3394], ["O", 0.5747, 0.0089, 0.5843], ["O", 0.9997, 0.9735, 0.8029], ["O", 0.2364, 0.0958, 0.8941], ["O", 0.2881, 0.6762, 0.0809], ["Nd", 0.6973, 0.6372, 0.8388], ["Nd", 0.6505, 0.1474, 0.2369], ["Nd", 0.5284, 0.3346, 0.4978], ["Nd", 0.846, 0.3779, 0.3669], ["O", 0.2622, 0.9776, 0.2974], ["Hf", 0.3038, 0.8276, 0.1904], ["Nd", 0.7997, 0.0023, 0.9284], ["O", 0.0177, 0.6936, 0.162], ["Hf", 0.2063, 0.4172, 0.6735], ["O", 0.1218, 0.0336, 0.5596], ["Hf", 0.3545, 0.759, 0.9295], ["O", 0.9587, 0.8793, 0.0133], ["Hf", 0.1152, 0.9558, 0.9428], ["O", 0.9116, 0.1865, 0.5561], ["O", 0.036, 0.4506, 0.7571], ["Hf", 0.0286, 0.1337, 0.2057], ["O", 0.4909, 0.5243, 0.4222], ["O", 0.2331, 0.2623, 0.408], ["O", 0.8054, 0.9556, 0.5269], ["O", 0.4855, 0.6641, 0.8579], ["O", 0.1592, 0.2416, 0.6391], ["O", 0.8557, 0.075, 0.2352], ["Nd", 0.1449, 0.528, 0.1249], ["O", 0.3185, 0.8738, 0.5071], ["O", 0.1768, 0.7943, 0.8669], ["O", 0.0201, 0.2713, 0.3154], ["Nd", 0.5645, 0.8773, 0.7238], ["Nd", 0.8838, 0.5138, 0.6242], ["Hf", 0.9848, 0.69, 0.3301], ["O", 0.6131, 0.2394, 0.6495], ["O", 0.2412, 0.9182, 0.0592], ["O", 0.2773, 0.5184, 0.2936], ["O", 0.0624, 0.3525, 0.0279], ["Nd", 0.6277, 0.821, 0.1742]]}, "run_times": ["r²SCAN and HSE06 on the channel's crystal in our DFT code (8 atoms): 26 s on 16 vCPUs (Intel Xeon).", "melt, quench and vibrations of the glass with PET-MAD, 6 runs (99 atoms): 936 to 2,551 s each on 4 vCPUs (AMD EPYC, Intel Xeon).", "r²SCAN relaxation of the glass in our DFT code, 6 runs (99 atoms): 188 to 785 s each on 16 vCPUs (AMD EPYC, Intel Xeon).", "levels of the glass in our DFT code, once with HSE06 and twice with dielectric-dependent PBE0, 6 runs (99 atoms): 411 to 823 s each on 16 vCPUs (AMD EPYC, Intel Xeon).", "melt and quench of the insulator on the channel with PET-MAD, 10 runs (214 atoms): 956 to 1,427 s each on 16 vCPUs (AMD EPYC).", "r²SCAN relaxation of the stack in our DFT code, 10 runs (214 atoms): 167 to 447 s each on 16 vCPUs (AMD EPYC, Intel Xeon)."]}